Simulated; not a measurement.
{"defect": "Au in place of Si", "place": "2.1 Å into the Si₀.₇₅Ge₀.₂₅ from interface 1, the (001) interface of Si₀.₇₅Ge₀.₂₅ under Si", "stack": "Si₀.₇₅Ge₀.₂₅ on Si(001)", "series": ["an impurity on one Si site of Si₀.₇₅Ge₀.₂₅ (at atom Si102) in a stack of Si₀.₇₅Ge₀.₂₅ on Si(001), by its element"], "model": "The clean cell has 240 atoms and is 12.2 × 12.2 Å in the plane. It repeats 17 Å of Si₀.₇₅Ge₀.₂₅ and 16 Å of Si, with no vacuum. The cell is a coherent (001) superlattice of 17 Å of Si₀.₇₅Ge₀.₂₅ and 16 Å of Si, with Si's r²SCAN lattice constant in the plane (a = 5.444 Å). The Si₀.₇₅Ge₀.₂₅ is compressed by 0.9%. The alloy is quasi-random, with nearly its mean composition in each plane, and its band edges are those of a small cell that was chosen to match larger random ones'. It was built from the ideal lattices, and r²SCAN relaxed its atoms and, with the alloy ordered, its period.", "method": "Plane-wave PAW DFT in our DFT code, with waves that fade out about a cutoff of 510 eV and end at 561, the one k-point (¼, ¼, ¼) and 0.01 eV of Gaussian smearing. The meta-GGA r²SCAN and the screened hybrid HSE06 each relaxed all the atoms, at a fixed lattice. The learned potential PET-MAD, which knows no charge, relaxed 46 starts near this site and proposed 10 forms. Rough neutral single points, and then the relaxed states' orbitals, suggested which charges could be stable with the Fermi level between about -0.2 and 1.1 eV on HSE06's scale below. No charge past ±4 was tried, nor past ±2 in a cell that differs from the clean one only by an O atom or an added H. r²SCAN relaxed the likeliest forms, and some that were built by rule, with the charge +3, +2, +1, 0, −1, −2 or −3. In each charge that it held, it also relaxed any new form among the lowest two that another learned potential found from those forms and 32 or more distortions. That search had two rounds, whose starts and forms are counted together, repeats included. The second had more and other distortions, and handed up to twice as many forms to r²SCAN. HSE06 relaxed the lowest of them and further starts, with the charge +1, 0, −1, −2 or −3. Each charge's lowest state was then solved again, in every functional, with a free spin and a search for lower electronic states. A charge counts only if it stays at the defect. Its periodic images are removed by this study's own solution of Komsa and Pasquarello's model, with a Gaussian charge and a fitted dipole between layers of calculated permittivity, lined up at the far atoms. As a check, HSE06 relaxed each state again in a cell of twice the area, without that search. A layer's band edges are calculated apart, in the same functional on a k-mesh, and lined up by the potential at its inner atoms. They are the bulk material's, and lack a thin layer's confinement, though a monolayer's are those of the lone sheet. A crystal's have r²SCAN's shift from spin–orbit coupling, which nothing else has, and a glass's lie in the tails of its bands. No energy has vibrations or temperature.", "known_errors": "Against 10 measured levels of dangling bonds at Si and SiC under SiO₂, HSE06 was 0.58 eV off on average (28% of the gap). That failed our check, as it did no better between like cases than predicting no change. On Si its +1/0 levels were on average 0.31 eV too low (28%), and its 0/−1 levels 0.13 eV too high (12%). On SiC those of a C adatom over a second-layer C, which may not be the measured centre, were 2.01 eV too high (62%). Against 46 measured levels of main-group defects in bulk crystals, placed in the middle of such stacks' channels, HSE06 gave a value for 43, and was 0.13 eV off on average (7% of the gap). That missed our marks, but beat predicting no change between like cases. Against 24 measured levels of transition metals placed likewise, HSE06 was 0.18 eV off on average (13% of the gap). That passed our check. Against 7 measured valence offsets of heterojunctions, HSE06 was 0.12 eV off on average (23% of their size). That missed our marks, but beat predicting no change between like cases. HSE06's isotropic hyperfine couplings were a median of 22% from 9 measured ones. That missed our marks, but beat predicting no change between like cases. This stack's HSE06 barrier for holes from Si₀.₇₅Ge₀.₂₅ into Si, as a mean over its interfaces, is 0.04 eV (21%) over the median of 4 laboratories' measurements. A 4×4 k-mesh moved r²SCAN's formation energies of seven defects by up to 0.03 eV (about 1%) in a stack on Si that is 12 Å wide, and a Si vacancy's by 0.18 eV (about 5%) in one of 11 Å. The search for forms had one round unless the method says two, and it can miss a lower one, above all in a glass. After one round, a harder search put some charge over 0.1 eV lower in r²SCAN in 18 of 70 random defects, by 0.55 eV on average (19% of those formation energies) and up to 1.3. After two, a third round did so in 8 of 50 others, by 0.47 eV on average (23% of those formation energies) and up to 1.0. A state with fewer than two unpaired electrons had our DFT code's light search for lower electronic states, and its standard one lowered none of 180 such states. In 139 defects, VASP's r²SCAN levels on the same structures differed by 0.02 eV on average (0.8% of the first layer's HSE06 gap).", "notes": ["At a level outside the gap of Si₀.₇₅Ge₀.₂₅, one of the two charges would in time give its carrier to those bands. It stays at the defect here, since this thin cell's gap is wider or its own atoms hold it."], "conventions": "Edges, levels and orbitals count from each functional's own valence edge of Si₀.₇₅Ge₀.₂₅, where that layer comes nearest to the defect. A formation energy has the Fermi level there, and exchanges atoms with fcc Au and Si. A solid element has its r²SCAN structure, a dense k-mesh, and no spin unless it's Cr, Mn, Fe, Co or Ni. A hybrid's energy for a metal is a doubtful zero, as the program often warned there of an unstable state, and its search lowered Co and Ni by 0.1 to 0.3 eV an atom. Atoms keep their numbers in the clean stack. The near atoms' places count from the defect's centre, with z across the layers. Each is at its periodic image nearest that, so a bond may cross the cell's edge. An IAO charge is an atom's charge in our DFT code's intrinsic atomic orbitals. A distortion includes any shift of whole layers against each other, which so small a cell can exaggerate.", "the_site_in_the_clean_stack_in_HSE06": {"atoms": [{"atom": "Si102", "bonds_angstrom": ["Si 2.354", "Si 2.360", "Si 2.360", "Si 2.360"], "bond_angles_degrees": [107.9, 108.9, 109.3, 110.1, 110.3, 110.4], "iao_charge": 0.0}]}, "band_edges_eV": {"HSE06": {"Si₀.₇₅Ge₀.₂₅": {"valence": 0.0, "conduction": 0.91}, "Si": {"valence": -0.26, "conduction": 0.86}}, "HISS": {"Si₀.₇₅Ge₀.₂₅": {"valence": 0.0, "conduction": 1.17}, "Si": {"valence": -0.28, "conduction": 1.12}}, "TASK": {"Si₀.₇₅Ge₀.₂₅": {"valence": 0.0, "conduction": 0.83}, "Si": {"valence": -0.25, "conduction": 0.76}}, "r²SCAN": {"Si₀.₇₅Ge₀.₂₅": {"valence": 0.0, "conduction": 0.57}, "Si": {"valence": -0.24, "conduction": 0.52}}, "G₀W₀ from HSE06, in the bulk crystal, on HSE06's scale, with no like correction to the defect's levels": {"known_error": "G₀W₀'s edges aren't shown to be better than the hybrids'. It has no vertex terms or vibrations, its gap of Si is 1.41 eV, or 26% over the 1.12 measured at room temperature, and a start from r²SCAN made seven crystals' gaps 6 to 15% narrower.", "Si₀.₇₅Ge₀.₂₅": {"valence": -0.55, "conduction": 0.62}, "Si": {"valence": -0.81, "conduction": 0.6}}}, "lowest held charges as the Fermi level rises through the gap of Si₀.₇₅Ge₀.₂₅": {"HSE06": ["+1", "0", "−1"], "HISS": ["+1", "0", "−1", "−2"], "TASK": ["0", "−1"], "r²SCAN": ["0", "−1"]}, "charge_transition_levels": [{"charges": "+1/0", "eV": {"HSE06": 0.09, "HISS": 0.15, "TASK": -0.04, "r²SCAN": -0.04}, "against Si₀.₇₅Ge₀.₂₅": {"in the gap": ["HSE06", "HISS"], "under the valence edge": ["TASK", "r²SCAN"]}, "in_HSE06": {"both_charges_can_be_the_lowest": true, "mass_weighted_distortion_angstrom_root_u": 1.7, "from the edges of Si₀.₇₅Ge₀.₂₅, eV": {"over_valence": 0.09, "under_conduction": 0.83}, "from the edges of Si, eV": {"over_valence": 0.35, "under_conduction": 0.78}, "at the fixed atoms of charge +1": {"vertical_level_eV": 0.2, "relaxation_energy_eV": 0.11}, "eV in a cell of twice the area": 0.09}}, {"charges": "0/−1", "eV": {"HSE06": 0.36, "HISS": 0.49, "TASK": 0.24, "r²SCAN": 0.22}, "against Si₀.₇₅Ge₀.₂₅": {"in the gap": ["HSE06", "HISS", "TASK", "r²SCAN"]}, "in_HSE06": {"both_charges_can_be_the_lowest": true, "from the edges of Si₀.₇₅Ge₀.₂₅, eV": {"over_valence": 0.36, "under_conduction": 0.55}, "from the edges of Si, eV": {"over_valence": 0.62, "under_conduction": 0.51}, "at the fixed atoms of charge 0": {"vertical_level_eV": 0.48, "relaxation_energy_eV": 0.12}, "at the fixed atoms of charge −1": {"vertical_level_eV": 0.23, "relaxation_energy_eV": 0.13}, "eV in a cell of twice the area": 0.36}}, {"charges": "−1/−2", "eV": {"HSE06": 0.94, "HISS": 1.11, "TASK": 0.84, "r²SCAN": 0.69}, "against Si₀.₇₅Ge₀.₂₅": {"over the conduction edge": ["HSE06", "TASK", "r²SCAN"], "in the gap": ["HISS"]}, "in_HSE06": {"both_charges_can_be_the_lowest": true, "mass_weighted_distortion_angstrom_root_u": 1.6, "from the edges of Si₀.₇₅Ge₀.₂₅, eV": {"over_valence": 0.94, "under_conduction": -0.02}, "from the edges of Si, eV": {"over_valence": 1.2, "under_conduction": -0.07}, "at the fixed atoms of charge −1": {"vertical_level_eV": 1.04, "relaxation_energy_eV": 0.1}, "at the fixed atoms of charge −2": {"vertical_level_eV": 0.83, "relaxation_energy_eV": 0.11}, "eV in a cell of twice the area": 0.94}}], "U = E(q+1) + E(q−1) − 2E(q), in eV, by q": {"0": {"HSE06": 0.27, "HISS": 0.35, "TASK": 0.28, "r²SCAN": 0.25}, "−1": {"HSE06": 0.58, "HISS": 0.62, "TASK": 0.61, "r²SCAN": 0.47}}, "charge_states": [{"charge": "+1", "formation_energy_eV": {"HSE06": 1.81, "HISS": 2.05, "r²SCAN": 1.61}, "in_HSE06": {"net_spin_moment_mu_B": 0, "atoms": [{"atom": "Au241", "bonds_angstrom": {"Si112": 2.429, "Si117": 2.429, "Si97": 2.433, "Si92": 2.436}, "bond_angles_degrees": [99.5, 101.2, 113.6, 113.7, 114.8, 114.9], "iao_charge": 0.61}], "new_bonds_angstrom": {"Si92–Au241": 2.44, "Si97–Au241": 2.43, "Si112–Au241": 2.43, "Si117–Au241": 2.43}, "largest_move_of_a_host_atom_angstrom": {"within 5 Å": 0.19, "beyond": 0.07}, "localised_orbitals": [{"eV": 0.2, "spin": "both", "filling": 0.0, "share_on_the_near_atoms": 0.64, "largest_shares": {"Au241": 0.15, "Si92": 0.1, "Si97": 0.1, "Si117": 0.05}}, {"eV": 0.24, "spin": "both", "filling": 0.0, "share_on_the_near_atoms": 0.64, "largest_shares": {"Au241": 0.15, "Si117": 0.11, "Si112": 0.1, "Si97": 0.05}}], "included_correction_for_periodic_images_eV": 0.04, "near_atoms_angstrom": {"Au241": [0.0, -0.02, -0.01], "Si112": [-0.6, 1.74, 1.55], "Si117": [0.59, -1.77, 1.56], "Si97": [1.8, 0.55, -1.55], "Si92": [-1.77, -0.65, -1.56], "Si110": [-1.22, 3.49, 0.03], "Si109": [-3.49, -1.23, -0.02], "Si107": [3.53, 1.18, -0.02], "Ge106": [1.19, -3.55, 0.0], "Si82": [1.23, 2.41, -2.81], "Si122": [1.25, 2.44, 2.81], "Si90": [-2.47, 1.19, -2.81], "Si127": [2.47, -1.21, 2.82], "Si130": [-2.44, 1.2, 2.86], "Si121": [-1.22, -2.47, 2.85], "Si87": [2.44, -1.27, -2.86], "Si81": [-1.21, -2.49, -2.86]}}, "change of HSE06's formation energy in a cell of twice the area, eV": 0.0}, {"charge": "0", "formation_energy_eV": {"HSE06": 1.9, "HISS": 2.2, "r²SCAN": 1.57}, "in_HSE06": {"net_spin_moment_mu_B": 1, "atoms": [{"atom": "Au241", "bonds_angstrom": {"Si112": 2.408, "Si97": 2.411, "Si117": 2.415, "Si92": 2.418}, "bond_angles_degrees": [101.8, 102.4, 109.2, 111.3, 114.9, 117.7], "iao_charge": 0.63}], "new_bonds_angstrom": {"Si92–Au241": 2.42, "Si97–Au241": 2.41, "Si112–Au241": 2.41, "Si117–Au241": 2.41}, "largest_move_of_a_host_atom_angstrom": {"within 5 Å": 0.17, "beyond": 0.08}, "hirshfeld_spins": {"Au241": 0.18, "Si117": 0.11, "Si112": 0.08, "Si92": 0.08}, "hyperfine_couplings_MHz": [{"atom": "Si117", "isotope": "Si-29", "isotropic": -67.0, "principal_values": [-100.3, -51.3, -49.4]}, {"atom": "Si112", "isotope": "Si-29", "isotropic": -42.3, "principal_values": [-65.5, -31.5, -29.9]}, {"atom": "Si92", "isotope": "Si-29", "isotropic": -34.7, "principal_values": [-57.6, -24.2, -22.3]}, {"atom": "Au241", "isotope": "Au-197", "isotropic": -34.9, "principal_values": [-48.4, -46.2, -10.2]}], "localised_orbitals": [{"eV": 0.49, "spin": "down", "filling": 0.0, "share_on_the_near_atoms": 0.67, "largest_shares": {"Au241": 0.16, "Si92": 0.09, "Si117": 0.09, "Si97": 0.07}}, {"eV": 0.56, "spin": "up", "filling": 0.0, "share_on_the_near_atoms": 0.65, "largest_shares": {"Au241": 0.16, "Si97": 0.09, "Si92": 0.08, "Si117": 0.07}}, {"eV": 0.69, "spin": "down", "filling": 0.0, "share_on_the_near_atoms": 0.66, "largest_shares": {"Au241": 0.16, "Si117": 0.08, "Si97": 0.07, "Si112": 0.07}}], "included_correction_for_periodic_images_eV": 0.0, "near_atoms_angstrom": {"Au241": [0.0, 0.0, 0.0], "Si112": [-0.67, 1.75, 1.51], "Si97": [1.82, 0.47, -1.52], "Si117": [0.66, -1.77, 1.51], "Si92": [-1.78, -0.58, -1.53], "Si109": [-3.52, -1.2, -0.03], "Si107": [3.55, 1.16, -0.03], "Si110": [-1.25, 3.53, 0.05], "Ge106": [1.21, -3.59, 0.01], "Si82": [1.23, 2.35, -2.77], "Si122": [1.2, 2.41, 2.77], "Si121": [-1.18, -2.43, 2.8], "Si81": [-1.21, -2.45, -2.82], "Si90": [-2.49, 1.2, -2.82], "Si127": [2.49, -1.23, 2.82], "Si130": [-2.46, 1.22, 2.87], "Si87": [2.47, -1.29, -2.87]}}, "change of HSE06's formation energy in a cell of twice the area, eV": 0.01}, {"charge": "−1", "formation_energy_eV": {"HSE06": 2.26, "HISS": 2.69, "r²SCAN": 1.79}, "in_HSE06": {"net_spin_moment_mu_B": 0, "atoms": [{"atom": "Au241", "bonds_angstrom": {"Si117": 2.384, "Si97": 2.39, "Si92": 2.39, "Si112": 2.391}, "bond_angles_degrees": [103.9, 104.4, 105.0, 107.1, 118.5, 118.6], "iao_charge": 0.65}], "new_bonds_angstrom": {"Si92–Au241": 2.39, "Si97–Au241": 2.39, "Si112–Au241": 2.39, "Si117–Au241": 2.38}, "largest_move_of_a_host_atom_angstrom": {"within 5 Å": 0.18, "beyond": 0.09}, "localised_orbitals": [{"eV": 0.24, "spin": "both", "filling": 1.0, "share_on_the_near_atoms": 0.63, "largest_shares": {"Au241": 0.14, "Si117": 0.08, "Si92": 0.07, "Si112": 0.07}}], "included_correction_for_periodic_images_eV": 0.05, "near_atoms_angstrom": {"Au241": [-0.01, -0.02, 0.0], "Si112": [-0.73, 1.73, 1.46], "Si97": [1.84, 0.4, -1.46], "Si117": [0.74, -1.74, 1.47], "Si92": [-1.82, -0.49, -1.49], "Si109": [-3.55, -1.18, -0.05], "Si82": [1.22, 2.29, -2.72], "Si107": [3.59, 1.14, -0.03], "Si110": [-1.27, 3.55, 0.05], "Si122": [1.16, 2.38, 2.72], "Ge106": [1.23, -3.61, 0.03], "Si121": [-1.13, -2.41, 2.75], "Si81": [-1.22, -2.39, -2.77], "Si130": [-2.48, 1.24, 2.87], "Si90": [-2.53, 1.22, -2.83], "Si127": [2.52, -1.26, 2.84], "Si87": [2.49, -1.3, -2.87]}}, "change of HSE06's formation energy in a cell of twice the area, eV": 0.01}, {"charge": "−2", "formation_energy_eV": {"HSE06": 3.19, "HISS": 3.8, "r²SCAN": 2.48}, "in_HSE06": {"net_spin_moment_mu_B": 1, "atoms": [{"atom": "Au241", "bonds_angstrom": {"Si117": 2.371, "Si112": 2.376, "Si92": 2.376, "Si97": 2.377}, "bond_angles_degrees": [105.6, 106.3, 106.4, 109.2, 114.6, 115.0], "iao_charge": 0.64}], "new_bonds_angstrom": {"Si92–Au241": 2.38, "Si97–Au241": 2.38, "Si112–Au241": 2.38, "Si117–Au241": 2.37}, "largest_move_of_a_host_atom_angstrom": {"within 5 Å": 0.1, "beyond": 0.06}, "hirshfeld_spins": {"Au241": 0.2, "Si97": 0.09, "Si117": 0.09, "Si92": 0.07}, "hyperfine_couplings_MHz": [{"atom": "Si117", "isotope": "Si-29", "isotropic": -76.7, "principal_values": [-98.4, -66.9, -64.8]}, {"atom": "Si97", "isotope": "Si-29", "isotropic": -64.6, "principal_values": [-87.0, -54.5, -52.4]}, {"atom": "Si112", "isotope": "Si-29", "isotropic": -50.0, "principal_values": [-66.6, -42.6, -40.6]}, {"atom": "Si92", "isotope": "Si-29", "isotropic": -47.9, "principal_values": [-65.1, -40.3, -38.4]}], "localised_orbitals": [{"eV": 0.58, "spin": "down", "filling": 1.0, "share_on_the_near_atoms": 0.65, "largest_shares": {"Au241": 0.15, "Si112": 0.09, "Si97": 0.08, "Si92": 0.07}}, {"eV": 0.6, "spin": "up", "filling": 1.0, "share_on_the_near_atoms": 0.66, "largest_shares": {"Au241": 0.16, "Si117": 0.09, "Si92": 0.08, "Si112": 0.07}}, {"eV": 0.71, "spin": "down", "filling": 1.0, "share_on_the_near_atoms": 0.67, "largest_shares": {"Au241": 0.16, "Si117": 0.09, "Si92": 0.09, "Si97": 0.07}}, {"eV": 0.83, "spin": "up", "filling": 1.0, "share_on_the_near_atoms": 0.65, "largest_shares": {"Au241": 0.16, "Si97": 0.08, "Si117": 0.07, "Si92": 0.07}}], "included_correction_for_periodic_images_eV": 0.2, "near_atoms_angstrom": {"Au241": [-0.01, -0.01, -0.01], "Si112": [-0.67, 1.76, 1.43], "Si97": [1.84, 0.47, -1.41], "Si117": [0.68, -1.77, 1.43], "Si92": [-1.82, -0.57, -1.45], "Si82": [1.25, 2.31, -2.72], "Si109": [-3.59, -1.2, -0.06], "Si110": [-1.25, 3.58, 0.06], "Si107": [3.62, 1.16, -0.04], "Si122": [1.17, 2.41, 2.73], "Ge106": [1.21, -3.64, 0.03], "Si121": [-1.14, -2.43, 2.76], "Si81": [-1.24, -2.41, -2.78], "Si130": [-2.43, 1.24, 2.82], "Si90": [-2.51, 1.18, -2.79], "Si127": [2.47, -1.26, 2.79], "Si87": [2.46, -1.26, -2.83]}}, "change of HSE06's formation energy in a cell of twice the area, eV": 0.01}], "charges_tried_and_not_held": {"HSE06": {"−3": "an electron lay in the stack's own empty states, wholly or in part"}, "r²SCAN": {"+3": "a hole lay in the stack's own filled states, wholly or in part", "+2": "a hole lay in the stack's own filled states, wholly or in part", "−3": "an electron lay in the stack's own empty states, wholly or in part"}}, "agreement_of_the_functionals": {"formation_energies_of_one_sign": "4 of 4"}, "run_times": ["r²SCAN relaxation in our DFT code (240 atoms): 38 s on 16 vCPUs (AMD EPYC).", "search of the defect's forms with the learned potential PET-MAD, 2 runs (240 atoms): 136 to 352 s each on 16 vCPUs (AMD EPYC).", "r²SCAN single point with a search for lower states in our DFT code (240 atoms): 121 s on 16 vCPUs (AMD EPYC).", "r²SCAN rough single points on the proposed forms in our DFT code, 4 runs (240 atoms): 41 to 184 s each on 16 vCPUs (AMD EPYC 9755, Intel Xeon 6975P-C).", "r²SCAN relaxation in our DFT code, 26 runs (240 atoms): 11 to 31 s each on one H100.", "relaxations with a learned potential, and not DFT, 8 runs (240 atoms): 4 to 18 s each on one shared H100.", "r²SCAN single point with a search for lower states in our DFT code, 4 runs (240 atoms): 14 to 18 s each on one H100.", "HSE06 relaxation in our DFT code, 2 runs (240 to 480 atoms): 15 to 34 s each on one H200.", "HSE06 single point with a search for lower states in our DFT code (240 atoms): 36 s on one H200.", "HSE06 relaxation in our DFT code, 9 runs (240 to 480 atoms): 17 to 124 s each on one H100.", "HSE06 single point with a search for lower states in our DFT code, 10 runs (240 atoms): 43 to 197 s each on one H100.", "HISS single point with a search for lower states in our DFT code, 4 runs (240 atoms): 61 to 80 s each on one H100.", "HISS single point with a search for lower states in our DFT code (240 atoms): 59 s on one H200.", "TASK single point with a search for lower states in our DFT code, 4 runs (240 atoms): 15 to 18 s each on one H100.", "TASK single point with a search for lower states in our DFT code (240 atoms): 140 s on 16 vCPUs (AMD EPYC)."]}